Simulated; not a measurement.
{"formula": "Ir3Ge4", "space_group": "Pnma", "property": "Mössbauer parameters", "of": {"nucleus": "193Ir"}, "method": {"name": "r²SCAN", "program": "dft", "known_error": "These runs use's own PAW data, which differ from the ground state's."}, "notes": ["Spin–orbit coupling is left out, which can move the gradients at and beside Ir. In our tests it moved some heavy elements' by next to nothing, and Bi's in Bi₂Se₃ by over half."], "values": {"sites": {"Ir1": {"isomer_shift_mm_per_s": -0.69, "quadrupole_splitting_mm_per_s": -2.36, "Vzz_1e21_V_per_m2": -15.2, "asymmetry": 0.16, "Vzz_axis": "along a"}, "Ir2": {"isomer_shift_mm_per_s": -0.68, "quadrupole_splitting_mm_per_s": -1.56, "Vzz_1e21_V_per_m2": -9.29, "asymmetry": 0.75, "Vzz_axis": "towards a neighbouring Ge"}, "Ir3": {"isomer_shift_mm_per_s": -0.45, "quadrupole_splitting_mm_per_s": -1.95, "Vzz_1e21_V_per_m2": -12.4, "asymmetry": 0.39, "Vzz_axis": "along c"}}, "mean_isomer_shift_mm_per_s": -0.61}, "structure": {"cell": {"a": 19.535, "b": 3.83, "c": 5.97}, "sites": [["Ir", "4c", 0.0316, 0.25, 0.1904], ["Ir", "4c", 0.1762, 0.25, 0.9982], ["Ir", "4c", 0.3259, 0.25, 0.1103], ["Ge", "4c", 0.1441, 0.25, 0.3875], ["Ge", "4c", 0.2662, 0.25, 0.7086], ["Ge", "4c", 0.4096, 0.25, 0.4278], ["Ge", "4c", 0.4509, 0.25, 0.9684]], "relaxed_in": "r²SCAN", "starting_structure": "a guess, made by putting other elements into another crystal's structure, and relaxing or resizing it with learned potentials"}, "ground_state": {"method": "r²SCAN", "program": "dft", "energy_above_hull_meV_per_atom": 54, "magnetic_order": "none"}, "notes_on_the_results": {"notes": ["The parameters are for atoms at rest. Velocities are for the γ ray of 73 keV. The splitting has the sign of eQVzz, for the ground level's tabulated quadrupole moment Q of +751 mb (Stone, IAEA, INDC(NDS)-0833, 2021). A site's number counts its element's sites in the structure's order.", "By Löwdin's projections in the DFT code, Ir1's d orbitals hold 8.09 electrons, and dxy + dx²−y² − (dxz + dyz)/2 − dz² is +0.02, with z along the axis of Vzz; Ir2's d orbitals hold 8.11 electrons, and dxy + dx²−y² − (dxz + dyz)/2 − dz² is +0.05, with z along the axis of Vzz; Ir3's d orbitals hold 8.10 electrons, and dxy + dx²−y² − (dxz + dyz)/2 − dz² is −0.07, with z along the axis of Vzz. These counts move charge from anions to cations, so they compare only between sites with like neighbours, and to about 0.03 electron. A positive imbalance makes Vzz more positive, but uneven p orbitals, which aren't counted, often outweigh it.", "The isomer shift is against Ir metal, from the density at the nucleus by a straight line that is fitted to the measured shifts of 7 sites. So few sites make the known error itself unsure, and five of them are complex ions, which we calculated in salts of our own choice."]}, "run_times": {"this_property": ["r²SCAN single point with electric field gradients (28 atoms, 252 k-points): 3.9 min on 4 vCPUs (Intel Xeon).", "r²SCAN single point with electric field gradients on a coarser k-mesh as a check (28 atoms, 140 k-points): 2.2 min on 4 vCPUs (Intel Xeon).", "r²SCAN single point (28 atoms, 200 k-points): 84 s on 16 vCPUs (Intel Xeon).", "Together these used 47 vCPU-minutes."]}}